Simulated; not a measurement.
{"formula": "SrCu3Sn4O12", "space_group": "Im-3", "property": "band gap and magnetic moments under pressure", "method": {"name": "r²SCAN, from cells of slightly less and more volume with the shape and atoms relaxed, at 0 K", "program": "dft", "known_error": "In our tests of r²SCAN on nine mostly stiff crystals without moments, the gap's dE/d ln V was on average 1.0 eV from the measured one and its dE/dP 7 meV per GPa, though a soft crystal's error per GPa can be many times that, and those tests say nothing of a magnet's slopes."}, "notes": ["The slopes leave out spin–orbit coupling, which can change them.", "The remaining notes are on the crystal's structure and ground state.", "r²SCAN can choose the wrong magnetic order, or give one to a crystal that really has none."], "caution": "Some of these results are doubtful; see the notes after them.", "values": {"gap_slope_with_pressure_meV_per_GPa": null, "gap_slope_with_log_volume_eV": null, "least_direct_gap_slope_with_log_volume_eV": -6.78, "log_moment_slope_with_log_volume": 0.05, "hydrostatic_bulk_modulus_GPa": 199}, "structure": {"cell": {"a": 7.696}, "sites": [["Sr", "2a", 0, 0, 0], ["Cu", "6b", 0, 0.5, 0.5], ["Sn", "8c", 0.25, 0.25, 0.25], ["O", "24g", 0, 0.1726, 0.3097]], "relaxed_in": "r²SCAN", "starting_structure": "a calculated one from the Materials Project"}, "ground_state": {"method": "r²SCAN", "program": "dft", "energy_above_hull_meV_per_atom": 23, "band_gap_eV": 1.68, "band_gap_with_spin_orbit_eV": 1.68, "magnetic_order": "ferromagnetic"}, "notes_on_the_results": {"notes": ["With 2% less and more volume (steps of 0.02 in ln V), and the shape and atoms relaxed, in the same magnetic order, the pressure changes by +4.16 and −3.79 GPa, which is a bulk modulus of 199 GPa.", "The r²SCAN gap changes by +82 meV when squeezed and by −135 meV when stretched. Those make no single slope, as the bottom of the conduction bands moves to another k-point when squeezed. The squeezed side alone gives a dE/d ln V of −4.08 eV and the stretched side −6.73, and neither counts as a result.", "The least direct gap changes by +137 meV when squeezed and by −135 meV when stretched, so its dE/d ln V is −6.78 eV and its dE/dP is 34.1 meV per GPa.", "The integral of the spin density's size, which is 0.17 μB per atom, changes by −0.10% when squeezed and by +0.09% when stretched, so d ln m/d ln V is 0.05. The net moment doesn't change.", "The remaining notes are on the crystal's structure and ground state.", "Without a U, the gap in r²SCAN of a compound with moments on an open d shell can be several times too narrow."]}, "run_times": {"this_property": ["r²SCAN relaxation in a fixed cell, 3 runs (20 atoms, 6×6×6 k-mesh, spin-polarised): from 31 s (3 steps) to 60 s (2 steps) on 16 vCPUs, summing to 2.1 min.", "r²SCAN single point with band energies, 3 runs (20 atoms, 6×6×6 k-mesh, bands at 26 k-points, spin-polarised): 17 to 33 s each on 16 vCPUs, summing to 67 s.", "Together these used 51 vCPU-minutes."]}}